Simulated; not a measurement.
{"formula": "BaAgAsSe3", "space_group": "C2/m", "property": "electric field gradients and quadrupole couplings", "method": {"name": "r²SCAN+rVV10", "program": "dft", "known_error": "In our tests on 74 crystals, 83 quadrupole couplings of various elements lay typically 10% from the measured ones, and within 25% four times in five, though small ones can be far off."}, "notes": ["The gradients are for atoms at rest. Vzz is the tensor's principal value of largest size. A coupling is the size of eQVzz/h, for the isotope's tabulated quadrupole moment Q (Stone, IAEA, INDC(NDS)-0833, 2021). A site's number counts its element's sites in the structure's order.", "The remaining notes are on the crystal's structure and ground state.", "r²SCAN+rVV10 puts Cu's and Ag's filled d levels too high, so such a compound's gap is typically 0.6 to 1.1 eV too narrow, and can close."], "caution": "Some of these results are doubtful; see the notes after them.", "structure": {"cell": {"a": 10.785, "b": 7.603, "c": 8.887, "beta": 113.32}, "sites": [["Ag", "4g", 0, 0.1934, 0], ["Ba", "4i", 0.2078, 0, 0.6751], ["As", "4i", 0.4098, 0, 0.32], ["Se", "4i", 0.239, 0, 0.0578], ["Se", "8j", 0.0462, 0.2474, 0.3066]], "relaxed_in": "r²SCAN+rVV10", "starting_structure": "a calculated one from the Alexandria database"}, "values": {"sites": {"Ag": {"Vzz_1e21_V_per_m2": -9.61, "asymmetry": 0.95}, "Ba": {"Vzz_1e21_V_per_m2": -6.65, "asymmetry": 0.22, "isotope": "137Ba", "quadrupole_coupling_size_MHz": 38.0, "highest_NQR_line_MHz": 19.1}, "As": {"Vzz_1e21_V_per_m2": -16.5, "asymmetry": 0.09, "Vzz_axis": "at 52° to its shortest bond (to Se)", "isotope": "75As", "quadrupole_coupling_size_MHz": 124, "highest_NQR_line_MHz": 62.1}, "Se1": {"Vzz_1e21_V_per_m2": 35.6, "asymmetry": 0.31}, "Se2": {"Vzz_1e21_V_per_m2": 33.8, "asymmetry": 0.42}}}, "ground_state": {"method": "r²SCAN+rVV10", "program": "dft", "energy_above_hull_meV_per_atom": 78, "magnetic_order": "none"}, "notes_on_the_results": {"notes": ["By Löwdin's projections, As's p orbital along the axis of Vzz holds 1.15 electrons, and the two across it 0.89 each on average. These counts move charge from anions to cations, so they compare only between sites with like neighbours, and to about 0.03 electron. In our tests such counts followed large changes of a gradient, but not always those of about 10%.", "Where the asymmetry is near 1, Vzz's sign and axis say little."]}, "run_times": {"this_property": ["r²SCAN+rVV10 single point with electric field gradients (12 atoms, 147 k-points): 12 s on 16 vCPUs (AMD EPYC).", "r²SCAN+rVV10 single point (12 atoms, 147 k-points): 16 s on 16 vCPUs (AMD EPYC).", "Together these used 7.5 vCPU-minutes."]}}